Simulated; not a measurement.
{"material": "amorphous SiO₂/largely crystalline HfO₂ with an oxide layer of 50% Be and 50% Nb, at 10.9×10¹⁴ cations/cm²", "family": "thinner and thicker dipole layers between amorphous silica and largely crystalline hafnia", "design": {"dopant": "Nb", "codopant": "Be", "share": 50, "cations": 12}, "added_cations_1e14_per_cm2": {"Be": 5.44, "Nb": 5.44}, "method": "Learned potentials made this structure. NEP89 quenched the two films, and PET-MAD relaxed them, and then, with every mass set to 25 u, melted the middle of the stack at 5000 K, held it at 3200 K for 4.5 ps, cooled it to 1400 K in 9 ps and then to 100 K, and relaxed it. r²SCAN at 500 eV (PAW, Γ point, dipole correction) then relaxed it for up to 12 steps, towards 0.12 eV/Å. Atoms tagged 0 stayed where the potentials put them, and those tagged 2 moved as one body. The undoped stacks' and crystalline oxides' values were calculated beforehand in the DFT code, with the same PAW files. A threshold shift is the vacuum step of a blank, which is the same stack with a layer of HfO₂, less this stack's. The blank's layer has as many cations as this one. What HSE06 adds to the blank is taken from a blank with eight. No cell was tested for whether bonds still join the silica to the hafnia.", "check_against_measurements": "At this dose the method failed its check. With La, Al and Y, mean shifts from the blank were 0.37 V off, where predicting no shift gives 0.29, though the three came out in the measured order. From the stack with no layer, which wasn't the check's zero, they were 0.20 V off. The measured values were interpolated or scaled from other doses, and the other elements and quantities are unchecked at this one. No measured shift was compared for Be. No measured shift was compared for Nb.", "limits": "There is no silicon channel, gate metal or fixed charge, and the layer was put at the interface by hand. The potentials have no explicit long-range electrostatics. PET-MAD's energies favour large dipoles more than r²SCAN's do, so it probably exaggerates differences between layers. The slab's free faces can set its gap. The melt's height is fixed by an assumed volume for each oxide, which the added thickness mostly repeats.", "note": "This is one small glass. Its step scatters from glass to glass by 0.6 to 1.2 V, depending on the layer, so only the mean of many is a prediction. A state's shares are as the DFT code divides it among the atoms, and another division would give other shares.", "zero_of_the_shifts": "The blank only adds HfO₂ to HfO₂, which should shift nothing, yet its vacuum step lies 0.41 ± 0.05 V from that of the stack with no layer, for an unknown cause. So the zero of these shifts is unsure by about that much, and those from the blank were mostly more negative than the measured ones. This layer's mean shift is negative from the blank and positive from the stack with no layer, so the calculation doesn't show which way it moves a threshold.", "threshold_shift_of_all_cells_V": {"mean": -0.128, "standard_error": 0.07, "cells": 126, "mean_from_the_stack_with_no_layer": 0.292}, "r2SCAN": {"vacuum_step_hafnia_less_silica_eV": -0.344, "slab_gap_eV": 2.694, "highest_filled_state_shares": {"Si": 0.01, "O": 0.94, "Hf": 0.01, "Be": 0.01, "Nb": 0.02}, "lowest_empty_state_shares": {"Si": 0.54, "O": 0.46, "Hf": 0.0, "Be": 0.0, "Nb": 0.0}, "threshold_shift_V": -1.179, "largest_force_left_eV_per_angstrom": 0.105, "dopants": {"Be": {"effective_coordination_number": 3.25, "oxygen_bond_angstrom": 1.584, "share_of_its_oxygens_on_Si": 0.05, "share_of_its_oxygens_on_Hf": 0.58}, "Nb": {"effective_coordination_number": 4.66, "oxygen_bond_angstrom": 1.926, "share_of_its_oxygens_on_Si": 0.15, "share_of_its_oxygens_on_Hf": 0.52}}, "Si_O_Si_bridges": 45, "oxygens_on_one_Si": 5, "O_O_bonds": 0}, "structure_from_the_learned_potentials": {"cell_angstrom": [10.5, 10.5, 30.0], "elements": "Si O O O O O O O O O Si Si O Si O O O O O Si O O Si Si Si O O Si O O O O O Si Si Si Si O O O Si O Si O O Si O Si O O O O O O O Si Si O O Si O Si Si O O Si O O O O O Si Hf Hf O Hf Hf O O O Hf O Hf O O O O O O O O O O O Hf Hf O O O O O O O O O O O Hf O O O Hf O Hf Hf O Hf O O Hf O Hf Hf O O Hf O O Hf O O Hf Hf O Hf O O O Hf O Hf O O Hf O Be O O Be O O O Nb Be O Nb O O O O O Nb O Nb O O O Nb O Be O Nb Be O O O Be", "tags": "010010000000111110100001100110100011110101010110101010110010011000011110111212122212222222211122112221121221121212111212122211122111212111121221111111111111111111111111111111111", "positions_angstrom": [[1.001, 0.464, 6.367], [0.632, 9.402, 10.126], [0.733, 9.462, 5.74], [10.414, 1.648, 6.026], [2.201, 9.484, 12.102], [9.079, 9.995, 8.704], [3.467, 5.588, 7.579], [7.79, 6.24, 5.379], [2.524, 7.428, 5.754], [0.857, 7.606, 7.692], [3.625, 1.691, 6.831], [9.263, 5.832, 5.962], [0.513, 2.76, 12.364], [3.769, 9.608, 11.777], [6.09, 2.421, 12.39], [7.546, 4.352, 13.221], [6.636, 7.184, 12.396], [1.061, 4.887, 7.929], [7.215, 7.864, 17.181], [0.24, 6.236, 8.322], [2.949, 3.075, 7.317], [9.174, 3.035, 8.059], [0.988, 7.881, 6.09], [7.507, 3.15, 12.227], [3.206, 4.369, 11.369], [4.939, 6.402, 5.431], [7.831, 2.153, 6.001], [0.604, 4.343, 12.842], [0.314, 6.345, 9.905], [4.55, 7.909, 7.511], [4.939, 1.764, 10.232], [6.599, 3.22, 8.059], [0.977, 0.293, 7.973], [2.572, 4.368, 8.192], [10.096, 1.549, 11.841], [10.495, 0.063, 9.238], [9.906, 6.554, 11.24], [7.396, 9.092, 10.57], [10.41, 6.859, 5.369], [4.238, 7.043, 17.094], [3.802, 6.824, 6.546], [8.58, 1.946, 12.212], [9.294, 2.764, 6.435], [7.742, 3.654, 10.539], [5.089, 1.95, 6.163], [7.049, 7.516, 10.922], [2.954, 4.215, 9.755], [7.906, 3.385, 9.036], [1.917, 4.953, 12.099], [3.947, 0.714, 8.064], [4.256, 9.075, 15.144], [9.305, 6.053, 7.586], [10.252, 1.38, 10.188], [6.349, 5.993, 7.541], [9.918, 5.208, 12.111], [4.703, 1.889, 11.834], [7.565, 9.588, 9.035], [6.233, 4.165, 5.604], [4.331, 8.248, 12.359], [6.339, 5.727, 5.934], [6.504, 0.295, 8.809], [4.927, 0.451, 9.309], [0.656, 9.28, 11.741], [2.498, 0.951, 5.919], [7.126, 8.416, 8.016], [6.422, 2.822, 6.472], [9.533, 4.225, 5.709], [8.438, 6.735, 10.588], [5.878, 7.092, 9.835], [4.459, 5.32, 11.788], [4.266, 9.761, 10.209], [5.906, 7.376, 8.246], [1.914, 3.013, 20.483], [8.759, 2.687, 20.532], [9.952, 9.099, 15.936], [8.769, 7.075, 24.202], [5.338, 8.011, 20.514], [1.765, 8.329, 22.618], [7.074, 7.012, 21.084], [1.768, 0.354, 22.812], [3.518, 9.741, 23.101], [5.268, 8.329, 22.62], [5.49, 2.198, 17.069], [0.021, 5.925, 24.626], [3.518, 3.118, 24.573], [8.768, 5.602, 22.816], [0.018, 8.365, 24.574], [5.266, 3.078, 22.616], [7.014, 3.117, 24.572], [7.017, 8.367, 24.577], [3.519, 0.678, 24.626], [3.464, 2.062, 16.178], [4.888, 3.776, 18.56], [0.132, 6.866, 20.417], [3.518, 4.49, 23.101], [0.018, 9.74, 23.104], [3.602, 4.256, 20.928], [5.226, 1.337, 18.978], [0.019, 3.117, 24.571], [7.017, 0.678, 24.631], [1.768, 3.08, 22.616], [8.374, 6.261, 19.104], [0.0, 4.19, 20.896], [3.519, 5.927, 24.629], [3.583, 9.4, 20.987], [8.767, 8.329, 22.62], [5.27, 0.354, 22.812], [3.56, 0.234, 19.37], [8.546, 0.81, 19.597], [5.267, 5.604, 22.813], [1.864, 4.537, 18.954], [7.018, 9.74, 23.106], [3.161, 4.917, 16.748], [1.77, 7.074, 24.2], [5.213, 2.862, 20.461], [9.111, 3.551, 18.768], [5.365, 8.787, 16.921], [8.767, 0.353, 22.817], [2.38, 2.011, 18.708], [5.269, 1.825, 24.2], [5.111, 9.165, 18.893], [8.768, 1.825, 24.201], [5.267, 7.075, 24.202], [7.016, 5.928, 24.626], [3.511, 1.667, 20.879], [2.108, 3.301, 17.168], [7.484, 2.064, 17.228], [0.019, 0.678, 24.627], [1.769, 1.827, 24.2], [9.625, 1.224, 15.435], [10.395, 9.387, 21.05], [1.719, 8.149, 20.559], [7.016, 4.491, 23.101], [0.212, 1.637, 20.504], [0.019, 4.49, 23.101], [7.036, 4.288, 20.82], [6.962, 5.253, 17.003], [4.3, 0.47, 12.52], [8.827, 7.959, 20.508], [1.771, 5.605, 22.81], [10.299, 5.217, 18.999], [3.514, 8.368, 24.572], [8.767, 3.079, 22.618], [3.922, 5.578, 18.614], [0.211, 6.813, 17.756], [7.226, 0.422, 20.302], [5.51, 0.311, 16.425], [0.041, 1.201, 17.753], [7.023, 6.418, 18.006], [6.049, 6.26, 14.626], [5.807, 3.393, 15.409], [3.224, 10.008, 17.394], [9.208, 2.431, 16.749], [10.062, 4.821, 15.49], [3.354, 7.019, 20.022], [7.014, 4.754, 15.236], [5.798, 6.328, 19.168], [1.628, 9.717, 19.286], [8.764, 3.795, 15.478], [0.237, 3.986, 16.905], [6.892, 1.777, 20.954], [4.849, 6.623, 13.149], [10.473, 7.846, 12.075], [3.304, 0.09, 15.683], [10.378, 0.048, 12.416], [3.528, 6.384, 14.415], [9.303, 8.978, 18.772], [10.344, 0.131, 19.246], [3.492, 2.913, 12.021], [3.601, 6.185, 15.929], [9.232, 6.266, 15.664], [9.307, 7.683, 16.859], [0.032, 10.467, 15.442], [0.612, 4.541, 14.4], [7.008, 9.5, 20.878], [1.555, 0.067, 15.129], [7.074, 5.731, 20.157]]}, "structure_after_r2SCAN": {"cell_angstrom": [10.5, 10.5, 30.0], "elements": "Si O O O O O O O O O Si Si O Si O O O O O Si O O Si Si Si O O Si O O O O O Si Si Si Si O O O Si O Si O O Si O Si O O O O O O O Si Si O O Si O Si Si O O Si O O O O O Si Hf Hf O Hf Hf O O O Hf O Hf O O O O O O O O O O O Hf Hf O O O O O O O O O O O Hf O O O Hf O Hf Hf O Hf O O Hf O Hf Hf O O Hf O O Hf O O Hf Hf O Hf O O O Hf O Hf O O Hf O Be O O Be O O O Nb Be O Nb O O O O O Nb O Nb O O O Nb O Be O Nb Be O O O Be", "tags": "010010000000111110100001100110100011110101010110101010110010011000011110111212122212222222211122112221121221121212111212122211122111212111121221111111111111111111111111111111111", "positions_angstrom": [[1.001, 0.464, 6.367], [0.605, 9.303, 10.066], [0.733, 9.462, 5.74], [10.414, 1.648, 6.026], [2.244, 9.486, 11.952], [9.079, 9.995, 8.704], [3.467, 5.588, 7.579], [7.79, 6.24, 5.379], [2.524, 7.428, 5.754], [0.857, 7.606, 7.692], [3.625, 1.691, 6.831], [9.263, 5.832, 5.962], [0.512, 2.722, 12.238], [3.823, 9.508, 11.699], [6.115, 2.357, 12.384], [7.779, 4.169, 13.186], [6.654, 7.224, 12.468], [1.061, 4.887, 7.929], [7.575, 7.232, 17.118], [0.24, 6.236, 8.322], [2.949, 3.075, 7.317], [9.174, 3.035, 8.059], [0.988, 7.881, 6.09], [7.564, 2.997, 12.187], [3.31, 4.389, 11.367], [4.939, 6.402, 5.431], [7.831, 2.153, 6.001], [0.671, 4.288, 12.736], [0.293, 6.348, 9.896], [4.55, 7.909, 7.511], [4.921, 1.728, 10.236], [6.599, 3.22, 8.059], [0.977, 0.293, 7.973], [2.572, 4.368, 8.192], [10.129, 1.471, 11.785], [10.509, 0.013, 9.223], [9.912, 6.536, 11.25], [7.398, 9.084, 10.57], [10.41, 6.859, 5.369], [4.546, 6.394, 17.016], [3.802, 6.824, 6.546], [8.582, 1.756, 12.122], [9.294, 2.764, 6.435], [7.755, 3.584, 10.547], [5.089, 1.95, 6.163], [7.038, 7.515, 10.968], [3.039, 4.22, 9.738], [7.906, 3.385, 9.036], [1.953, 4.935, 11.993], [3.947, 0.714, 8.064], [4.741, 8.335, 14.839], [9.305, 6.053, 7.586], [10.307, 1.333, 10.146], [6.349, 5.993, 7.541], [9.967, 5.184, 12.09], [4.716, 1.834, 11.842], [7.565, 9.588, 9.035], [6.233, 4.165, 5.604], [4.268, 8.111, 12.273], [6.339, 5.727, 5.934], [6.504, 0.295, 8.809], [4.934, 0.436, 9.295], [0.7, 9.222, 11.678], [2.498, 0.951, 5.919], [7.126, 8.416, 8.016], [6.422, 2.822, 6.472], [9.533, 4.225, 5.709], [8.428, 6.726, 10.642], [5.9, 7.087, 9.839], [4.528, 5.345, 11.852], [4.333, 9.693, 10.148], [5.906, 7.376, 8.246], [2.335, 2.311, 20.284], [9.182, 2.004, 20.338], [10.304, 8.45, 15.765], [9.2, 6.395, 24.002], [5.751, 7.342, 20.333], [2.196, 7.649, 22.418], [7.501, 6.346, 20.944], [2.199, -0.326, 22.612], [3.948, 9.061, 22.901], [5.698, 7.649, 22.42], [5.919, 1.513, 16.852], [0.452, 5.245, 24.425], [3.948, 2.438, 24.372], [9.199, 4.922, 22.616], [0.449, 7.685, 24.374], [5.697, 2.398, 22.416], [7.445, 2.437, 24.372], [7.448, 7.687, 24.377], [3.95, -0.002, 24.426], [3.843, 1.35, 15.962], [5.293, 3.06, 18.372], [0.56, 6.191, 20.176], [3.949, 3.81, 22.901], [0.449, 9.06, 22.904], [4.032, 3.579, 20.694], [5.644, 0.635, 18.754], [0.449, 2.436, 24.37], [7.448, -0.002, 24.431], [2.199, 2.4, 22.416], [8.768, 5.605, 18.947], [0.407, 3.503, 20.703], [3.949, 5.247, 24.428], [3.999, 8.726, 20.787], [9.198, 7.649, 22.42], [5.701, -0.327, 22.612], [3.983, -0.465, 19.143], [8.995, 0.108, 19.42], [5.698, 4.924, 22.613], [2.232, 3.82, 18.762], [7.448, 9.06, 22.906], [3.566, 4.212, 16.601], [2.2, 6.394, 24.0], [5.634, 2.153, 20.256], [9.508, 2.875, 18.571], [5.734, 8.058, 16.728], [9.198, -0.327, 22.617], [2.783, 1.294, 18.502], [5.699, 1.145, 24.0], [5.497, 8.485, 18.696], [9.198, 1.145, 24.001], [5.698, 6.395, 24.002], [7.447, 5.248, 24.426], [3.937, 0.973, 20.664], [2.496, 2.601, 16.977], [7.887, 1.309, 17.033], [0.449, -0.003, 24.426], [2.2, 1.146, 23.999], [10.063, 0.594, 15.203], [10.819, 8.708, 20.84], [2.144, 7.472, 20.37], [7.447, 3.81, 22.901], [0.653, 0.958, 20.294], [0.45, 3.81, 22.9], [7.467, 3.616, 20.646], [7.201, 4.632, 16.977], [4.353, 0.37, 12.486], [9.238, 7.281, 20.329], [2.201, 4.924, 22.609], [10.696, 4.539, 18.822], [3.945, 7.688, 24.371], [9.198, 2.399, 22.417], [4.328, 4.856, 18.492], [0.546, 6.066, 17.472], [7.655, -0.262, 20.081], [5.852, -0.383, 16.186], [0.43, 0.502, 17.535], [7.406, 5.791, 17.937], [6.162, 5.85, 14.651], [6.223, 2.845, 15.298], [3.633, 9.258, 17.129], [9.585, 1.784, 16.508], [10.214, 4.29, 15.366], [3.747, 6.328, 19.863], [7.271, 4.36, 15.174], [6.181, 5.652, 19.08], [2.056, 9.017, 19.065], [9.015, 3.187, 15.353], [0.634, 3.241, 16.655], [7.315, 1.088, 20.733], [4.899, 6.615, 13.323], [10.522, 7.809, 12.084], [3.74, -0.59, 15.451], [10.449, -0.011, 12.364], [3.582, 5.968, 14.431], [9.735, 8.274, 18.557], [10.786, -0.541, 19.039], [3.545, 2.907, 12.023], [3.852, 5.56, 15.873], [9.257, 5.645, 15.568], [9.647, 7.075, 16.744], [0.441, 9.812, 15.302], [0.766, 4.363, 14.294], [7.433, 8.822, 20.656], [1.973, -0.644, 14.961], [7.473, 5.065, 20.031]]}, "run_times": ["melt and quench of 2 cells with the learned potential PET-MAD, 64 runs (177 atoms): 2,100 to 5,420 s each on 4 vCPUs (AMD EPYC, Intel Xeon).", "r²SCAN relaxation, 127 runs (177 atoms): 115 to 738 s each on 16 vCPUs (AMD EPYC, Intel Xeon).", "HSE06 single point, 4 runs (177 atoms): 435 to 541 s each on 16 vCPUs (AMD EPYC)."]}